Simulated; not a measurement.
{"formula": "CaC2S2O6F6", "space_group": "R-3", "property": "dielectric response", "method": {"name": "r²SCAN perturbation theory for the field, and r²SCAN+rVV10 finite displacements for the vibrations, at 0 K", "program": "dft", "known_error": "In our tests against measurements, in r²SCAN, electronic permittivities of main-group and closed-shell compounds were typically 4% too high (65 crystals), and static ones under 20 were 4% off (85, mostly measured at room temperature)."}, "notes": ["The indices and the reflectance, at normal incidence, hold well below the gap and above the vibrations, and the polarisability is by Clausius and Mossotti's relation. A single permittivity is a mean over directions, and the single index and the reflectance follow from the mean electronic permittivity. The principal indices are listed lowest first, and the birefringence is their spread.", "Tensors have x along a and y in the plane of a and b, and a Born tensor is that of the atom at its site's listed position, with a row for each direction of the field.", "The listed frequencies are harmonic, at Γ and transverse, with each degenerate set given once. Stability away from Γ wasn't calculated.", "The remaining notes are on the crystal's structure and ground state.", "The gap in r²SCAN+rVV10 is typically 20 to 30% too narrow, by our tests."], "values": {"static_permittivity": 3.5, "electronic_permittivity": 2.04, "ionic_permittivity": 1.46, "refractive_index": 1.43, "principal_refractive_indices": [1.425, 1.43, 1.43], "birefringence": 0.005, "reflectance_below_the_gap": 0.031, "electronic_polarisability_Å3_per_formula_unit": 15.2, "static_permittivity_tensor": [[3.74, 0, 0], [0, 3.74, 0], [0, 0, 3.0]], "electronic_permittivity_tensor": [[2.05, 0, 0], [0, 2.05, 0], [0, 0, 2.03]], "born_charges_e": [{"site": "Ca", "mean": 2.47, "tensor": [[2.6, -0.33, 0], [0.33, 2.6, 0], [0, 0, 2.21]]}, {"site": "C", "mean": 1.9, "tensor": [[1.82, -0.01, 0], [0.01, 1.82, 0], [0, 0, 2.04]]}, {"site": "S", "mean": 2.81, "tensor": [[3.19, 0.23, 0], [-0.23, 3.19, 0], [0, 0, 2.04]]}, {"site": "O", "mean": -1.31, "tensor": [[-1.45, -0.6, -0.41], [-0.56, -1.46, -0.38], [-0.4, -0.39, -1.03]]}, {"site": "F", "mean": -0.67, "tensor": [[-0.41, 0.26, -0.15], [0.27, -0.89, 0.37], [-0.14, 0.32, -0.7]]}], "infrared_active_frequencies_cm-1": [35, 52, 113, 175, 254, 262, 361, 364, 517, 581, 617, 768, 1023, 1166, 1213, 1232], "permittivity_that_each_adds": [0.26, 0.0, 0.07, 0.4, 0.17, 0.03, 0.06, 0.07, 0.03, 0.01, 0.09, 0.0, 0.06, 0.04, 0.0, 0.16], "other_optical_frequencies_cm-1": [51, 63, 98, 101, 193, 226, 335, 360, 517, 580, 650, 767, 1070, 1171, 1216, 1239], "highest_polar_longitudinal_frequency_cm-1": 1311}, "structure": {"cell": {"a": 5.236, "c": 31.18}, "sites": [["Ca", "3a", 0, 0, 0], ["C", "6c", 0, 0, 0.2182], ["S", "6c", 0, 0, 0.2773], ["O", "18f", 0.0536, 0.4098, 0.3778], ["F", "18f", 0.0325, 0.254, 0.204]], "relaxed_in": "r²SCAN+rVV10", "starting_structure": "a calculated one from the Materials Cloud three-dimensional crystals database, as copied in the data set Massive Atomic Diversity"}, "ground_state": {"method": "r²SCAN+rVV10", "program": "dft", "energy_above_hull_meV_per_atom": 152, "magnetic_order": "none"}, "notes_on_the_results": {"notes": ["Of the 1.46 that the ions add to the mean permittivity, 0.40 comes from the vibration at 175 cm⁻¹ (kinetic energy 43% O, 35% Ca and 21% F), 0.26 from that at 35 cm⁻¹ (53% F and 32% O) and 0.17 from that at 254 cm⁻¹ (42% F, 41% Ca and 12% O). The polar vibrations' mean frequency, weighted by what each adds and taken over inverse squares, is 79 cm⁻¹.", "The lowest optical vibration's kinetic energy is 53% F and 32% O, and the highest one's 55% O and 42% S.", "The structure's symmetry forbids piezoelectricity."]}, "run_times": {"this_property": ["r²SCAN+rVV10 finite-difference Γ-point phonons with their ground state (17 atoms, 49 k-points): 62 s on 16 vCPUs (AMD EPYC).", "r²SCAN DFPT permittivity and Born charges with their ground state (17 atoms, 49 k-points, further k-points of its own for the field's response): 8 s on 16 vCPUs (AMD EPYC).", "Together these used 19 vCPU-minutes."]}}